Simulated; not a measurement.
{"formula": "La4CoSb", "space_group": "P2_1/m", "property": "Mössbauer parameters", "of": {"nucleus": "121Sb"}, "method": {"name": "r²SCAN", "program": "dft", "known_error": "These runs use the DFT code's usual PAW data, as the ground state did."}, "notes": ["The parameters are for atoms at rest. Velocities are for the γ ray of 37.13 keV. The coupling is eQVzz, for the ground level's tabulated quadrupole moment Q of −543 mb (Stone, IAEA, INDC(NDS)-0833, 2021).", "The hyperfine field rests on the calculated magnetic order, leaves out its orbital and dipolar parts, and isn't given as a value. At Sb in Pd₂MnSb it was 15% too large (Phys. Rev. C 13, OSTI 7362589).", "Spin–orbit coupling is left out, which can move the gradients at and beside Sb. In our tests it moved some heavy elements' by next to nothing, and Bi's in Bi₂Se₃ by over half.", "The gradients are those of the magnetic state, whose order, uneven filling of the orbitals or slight distortion can give a site a gradient or an asymmetry that the structure's symmetry forbids.", "The remaining notes are on the crystal's structure and ground state.", "r²SCAN puts the magnetic metals Cr, Fe and Co too low in energy beside many of their compounds, so one that has been made can seem unstable, most of all where that element is among its competing phases."], "caution": "The crystal's structure or ground state is in some doubt; see the notes after the results.", "structure": {"cell": {"a": 6.36, "b": 7.049, "c": 8.452, "beta": 97.88}, "sites": [["La", "2e", 0.0712, 0.25, 0.0574], ["La", "2e", 0.8332, 0.25, 0.611], ["La", "4f", 0.4081, 0.4983, 0.7884], ["Co", "2e", 0.6446, 0.25, 0.9286], ["Sb", "2e", 0.2784, 0.25, 0.4419]], "relaxed_in": "r²SCAN", "starting_structure": "a calculated one from the Alexandria database"}, "values": {"sites": {"Sb": {"isomer_shift_mm_per_s": 1.18, "quadrupole_coupling_mm_per_s": 2.77, "Vzz_1e21_V_per_m2": -6.32, "asymmetry": 0.03, "Vzz_axis": "along c", "contact_hyperfine_field_T": null}}}, "ground_state": {"method": "r²SCAN", "program": "dft", "energy_above_hull_meV_per_atom": 79, "magnetic_order": "antiferromagnetic"}, "notes_on_the_results": {"notes": ["At Sb the calculation gives a contact hyperfine field of size 2.5 T.", "The isomer shift is against InSb, from the density at the nucleus by a straight line that is fitted to the measured shifts of 16 sites. How well it ranks similar crystals hasn't been tested.", "The remaining notes are on the crystal's structure and ground state.", "Only some starts reach its moments, and DFT often gives such a metal moments that the real one lacks, so this one's may not be real."]}, "run_times": {"this_property": ["r²SCAN single point with electric field gradients (12 atoms, 560 k-points, spin-polarised): 9.4 min on 16 vCPUs (Intel Xeon).", "r²SCAN single point with electric field gradients on a coarser k-mesh as a check (12 atoms, 240 k-points, spin-polarised): 3.2 min on 16 vCPUs (Intel Xeon).", "Together these used 3.4 vCPU-hours."]}}